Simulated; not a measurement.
{"material": "amorphous Ge₃₈Sb₃₀S₂₆Te₆", "family": "selector and phase-change alloys", "design": {"base": "Ge", "second": "Te", "second_percent": 6, "third": "Sb", "third_percent": 30, "fourth": "S", "fourth_percent": 26}, "nominal_atomic_percent": {"Ge": 38.0, "S": 26.0, "Sb": 30.0, "Te": 6.0}, "method": "One cell of this glass, which learned potentials quenched from the melt and DFT then relaxed. One cell's values scatter about the glass's. The melts were cooled under a load, which was chosen to bring six trial glasses near their measured densities. So fast a quench leaves more disorder than a real glass has, and the composition may really crystallise or unmix. VASP then calculated the cells in r²SCAN+rVV10 at one k-point, without spin. A cell counts as relaxed if no force is over 0.15 eV/Å. A learned potential proposes how the ions follow a strain or a field, and directions in which it slides are pinned. That can leave one cell's modulus a fifth too high. The moduli are Voigt's averages, an upper bound. Neighbours are counted within 0.4 Å of the sum of their covalent radii but not across four-membered rings, and their means are over the atoms. The mean bond length averages each kind of bond's median. The formation energy is from the elements' crystals and molecules, whose runs had their own cutoff and k-meshes, with no correction. The electrons' responses are plain r²SCAN's. The spectrum is of independent electrons on a finer mesh, with the empty bands raised by HSE06's shift. Tauc's line is fitted where α is 100,000 to 400,000 per cm. The index is at 1550 nm, from that spectrum alone. The index leaves out the defects' absorption, below the Tauc gap or under 0.25 eV in r²SCAN. A nearly gapless cell's index can be a fifth from the others'.", "check_against_measurements": {"summary": "Against measurements on chalcogenide films and glasses, this method's mean error, and its root-mean-square error in a change, were: density 3% low and 4% (32 cases, and 1 with no value); Young's modulus 14% low and 20% (32 cases); index 7% high and 11% (18 cases); dielectric constant κ 4% high and 24% (8 cases, and 2 with no value); Tauc gap 22% low and 29% (27 cases). Over amorphous materials of all sorts, they were 1% high and 2% for 50 bond lengths, and 1% high and 13% for 53 coordination numbers. Between like materials the Tauc gap did no better than predicting no change. There were too few cases to judge dielectric constant κ. No formation energy or thermal conductivity was compared.", "properties": {"density": {"bar": "met", "least_change_taken_as_resolved": "10%"}, "Young's modulus": {"bar": "missed, with an error in a change of 20%, against a bar of 13% and 44% for predicting no change", "least_change_taken_as_resolved": "22%"}, "refractive index": {"bar": "missed, with an error in a change of 11%, against a bar of 3.5% and 22% for predicting no change", "least_change_taken_as_resolved": "13%"}, "mean bond length": {"bar": "missed, with an error in a change of 2.7% among films, against a bar of 2% and 22% for predicting no change", "least_change_taken_as_resolved": "4%"}, "mean coordination number": {"bar": "missed, with an error in a change of 13% (15% among films), against a bar of 10% and 69% for predicting no change", "least_change_taken_as_resolved": "17%"}}, "failed": {"Tauc gap, between like materials": "an error in a change of 29%, against a bar of 9% and 24% for predicting no change"}}, "atoms_in_the_cell": {"Ge": 38, "S": 26, "Sb": 30, "Te": 6}, "density_g_per_cm3": 5.032, "youngs_modulus_gpa": 41.289, "mean_coordination": 3.12, "mean_bond_length_angstrom": 2.582, "formation_energy_ev_per_atom": -0.012, "refractive_index": 4.713, "tauc_gap_ev": 0.392, "bulk_modulus_gpa": 27.834, "shear_modulus_gpa": 16.479, "hse06_gap_between_levels_at_gamma_ev": 0.614, "failures": ["It gave no response to a field. Its ε∞ was very uneven or far too large, as a level in the gap can make it, and is left out."], "structure_from_the_learned_potential": {"cubic_cell_side_angstrom": 13.851, "positions_angstrom": {"Ge": [[0.142, 5.814, 2.41], [2.416, 11.765, 9.732], [6.959, 12.878, 5.405], [5.099, 7.023, 13.81], [11.26, 5.713, 11.485], [3.224, 1.292, 10.307], [0.25, 9.94, 1.992], [2.665, 10.18, 1.523], [8.702, 11.514, 9.003], [2.935, 8.196, 0.028], [6.935, 5.949, 3.99], [3.009, 6.256, 4.983], [6.79, 3.747, 11.774], [0.446, 10.182, 9.415], [1.785, 13.338, 1.616], [2.747, 7.427, 8.65], [9.784, 9.394, 8.641], [7.718, 8.106, 8.361], [2.914, 3.03, 2.914], [6.949, 11.256, 1.557], [12.24, 3.974, 2.509], [10.711, 3.401, 0.7], [10.25, 0.949, 0.894], [13.437, 0.632, 9.866], [8.701, 5.974, 8.952], [9.241, 9.909, 12.234], [11.035, 9.461, 6.482], [8.022, 0.731, 7.326], [6.047, 8.441, 10.105], [2.227, 12.692, 7.434], [5.156, 6.278, 2.287], [9.736, 0.046, 3.261], [3.115, 1.83, 5.984], [5.001, 10.658, 9.504], [5.835, 12.545, 11.239], [3.906, 9.366, 7.618], [0.045, 2.411, 6.082], [4.661, 11.533, 2.604]], "S": [[8.43, 11.85, 11.262], [1.482, 1.225, 4.634], [2.129, 11.831, 0.003], [1.953, 3.248, 7.325], [2.125, 3.104, 11.268], [11.838, 13.682, 13.555], [6.761, 8.96, 1.985], [1.554, 4.675, 3.956], [10.464, 11.825, 3.83], [13.22, 1.939, 2.394], [12.418, 11.158, 9.685], [3.513, 7.591, 3.234], [7.491, 0.133, 3.441], [9.78, 13.174, 7.953], [3.8, 13.614, 2.576], [4.244, 4.301, 1.544], [10.765, 1.223, 4.897], [2.749, 9.084, 11.8], [7.093, 0.673, 9.445], [4.05, 0.177, 7.089], [5.126, 11.38, 4.848], [8.378, 0.567, 13.575], [1.369, 13.529, 10.934], [4.533, 2.747, 4.536], [10.368, 8.683, 10.732], [6.673, 11.382, 8.029]], "Sb": [[6.79, 2.403, 0.238], [8.415, 8.23, 3.737], [4.85, 6.113, 9.625], [8.064, 3.845, 7.488], [1.01, 7.851, 10.608], [11.373, 5.876, 8.752], [11.167, 13.574, 11.094], [12.878, 8.079, 3.505], [1.261, 2.036, 0.864], [5.422, 5.608, 6.143], [8.781, 10.777, 5.286], [9.843, 2.324, 10.98], [10.609, 7.691, 1.696], [6.055, 8.401, 6.312], [2.597, 10.686, 5.657], [1.032, 6.552, 6.816], [10.775, 3.724, 4.798], [1.259, 5.97, 13.817], [10.494, 10.471, 0.693], [13.112, 10.13, 13.33], [10.777, 3.028, 8.347], [4.435, 5.02, 12.233], [0.204, 3.27, 9.835], [8.126, 3.647, 3.575], [12.157, 3.378, 12.274], [12.58, 7.273, 13.308], [8.512, 5.823, 11.609], [6.998, 8.401, 12.545], [8.48, 4.747, 0.954], [5.997, 2.862, 9.347]], "Te": [[4.475, 0.683, 12.613], [10.33, 6.973, 5.809], [5.419, 10.77, 13.213], [13.76, 12.266, 3.126], [0.15, 9.293, 6.823], [13.612, 13.779, 7.301]]}}, "structure_relaxed_by_dft": {"cubic_cell_side_angstrom": 13.828, "positions_angstrom": {"Ge": [[0.164, 5.802, 2.505], [2.082, 11.923, 10.004], [6.904, 13.269, 5.298], [5.136, 6.919, 13.814], [11.428, 5.763, 11.417], [2.933, 1.531, 10.004], [0.167, 9.972, 1.969], [2.563, 10.192, 1.415], [8.756, 11.432, 9.012], [2.952, 8.131, 0.072], [7.049, 6.069, 4.126], [2.994, 6.298, 4.989], [6.741, 3.708, 11.841], [0.249, 10.188, 9.706], [1.76, 13.353, 1.435], [2.655, 7.418, 8.705], [9.801, 9.304, 8.503], [7.738, 7.95, 8.266], [2.976, 2.94, 3.002], [6.754, 11.41, 1.429], [12.237, 3.971, 2.52], [10.781, 3.408, 0.62], [10.4, 0.953, 0.833], [13.229, 0.876, 9.714], [8.671, 5.81, 8.956], [9.256, 9.795, 12.13], [11.087, 9.451, 6.333], [8.116, 0.654, 7.446], [6.123, 8.268, 10.035], [2.233, 12.606, 7.551], [5.247, 6.265, 2.38], [9.948, 0.116, 3.178], [3.374, 1.672, 5.948], [5.242, 10.498, 9.332], [4.401, 12.098, 11.083], [3.775, 9.382, 7.637], [0.414, 2.623, 6.294], [4.478, 11.495, 2.544]], "S": [[8.298, 11.627, 11.222], [1.611, 1.251, 4.665], [2.039, 11.806, 13.668], [2.503, 3.24, 7.282], [1.967, 3.361, 11.048], [11.931, 13.612, 13.47], [6.731, 9.069, 1.862], [1.603, 4.644, 4.014], [10.454, 11.81, 3.743], [13.369, 1.977, 2.476], [12.277, 11.328, 9.462], [3.577, 7.635, 3.286], [7.723, 0.429, 3.383], [9.925, 13.172, 8.155], [3.796, 13.651, 2.302], [4.247, 4.35, 1.664], [10.999, 1.152, 4.899], [2.811, 8.877, 11.752], [7.085, 0.583, 9.482], [4.15, 13.821, 7.174], [4.725, 11.263, 4.776], [8.462, 0.466, 13.592], [1.086, 13.757, 10.975], [4.746, 2.547, 4.44], [10.466, 8.668, 10.605], [6.772, 11.396, 7.902]], "Sb": [[6.845, 2.249, 0.313], [8.207, 8.606, 3.777], [4.731, 6.01, 9.611], [8.066, 3.644, 7.434], [0.904, 7.781, 10.672], [11.346, 5.903, 8.566], [11.046, 13.648, 11.037], [12.952, 8.116, 3.632], [1.321, 2.143, 0.848], [5.335, 5.579, 6.153], [8.711, 11.15, 5.35], [9.882, 2.483, 11.097], [10.539, 7.654, 2.048], [5.947, 8.388, 6.303], [2.451, 10.648, 5.652], [1.007, 6.501, 6.848], [10.986, 3.658, 4.922], [1.249, 5.904, 0.06], [10.323, 10.355, 0.736], [12.92, 10.075, 13.324], [10.847, 3.044, 8.378], [4.345, 4.934, 12.252], [0.063, 3.543, 9.485], [8.233, 3.666, 3.942], [12.342, 3.373, 12.204], [12.472, 7.197, 13.486], [8.614, 5.66, 11.67], [7.114, 8.116, 12.443], [8.46, 4.523, 1.143], [6.006, 2.771, 9.384]], "Te": [[4.548, 0.695, 12.079], [10.441, 6.875, 5.766], [5.311, 10.562, 13.06], [13.722, 12.364, 3.043], [13.8, 9.157, 7.141], [13.708, 0.015, 7.255]]}}, "run_times": ["melt and quench on a learned NEP in LAMMPS, and an anneal on PET-MAD-S 1.6, 6 runs (100 atoms): 1,147 to 1,517 s each on 4 vCPUs (AMD EPYC).", "r²SCAN+rVV10 relaxation in VASP, 6 runs (100 atoms): 734 to 1,923 s each on 16 vCPUs (AMD EPYC, Intel Xeon).", "r²SCAN response to a field in VASP, 3 runs (100 atoms): 2,857 to 3,993 s each on 16 vCPUs (AMD EPYC).", "r²SCAN+rVV10 force constants in VASP, 3 runs (100 atoms): 442 to 590 s each on 16 vCPUs (AMD EPYC, Intel Xeon).", "r²SCAN+rVV10 elastic constants in VASP, 6 runs (100 atoms): 628 to 1,182 s each on 16 vCPUs (AMD EPYC, Intel Xeon).", "HSE06 levels in VASP, 4 runs (100 atoms): 149 to 202 s each on 16 vCPUs (AMD EPYC, Intel Xeon).", "r²SCAN optical spectrum in VASP, 4 runs (100 atoms): 382 to 775 s each on 16 vCPUs (AMD EPYC, Intel Xeon).", "r²SCAN response to a field in VASP, with no result: 79 s on 16 vCPUs (Intel Xeon)."]}